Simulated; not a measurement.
{"material": "Hf₂Ga on 3C-SiC(001)", "family": "contacts to silicon carbide", "design": {"semiconductor": "3C-SiC", "face": "(001)", "contact": "Hf2Ga"}, "name": "Hf₂Ga on 3C-SiC(001)", "semiconductor": "3C-SiC", "semiconductor_face": "(001)", "contact": "Hf2Ga", "contact_structure": "relaxed from COD 1524524", "contact_space_group": "I4/mcm", "spin": "none, so any magnetic order is left out", "terminating_element": null, "segregated_element": null, "method": "Periodic cells of alternating semiconductor and contact, each with two interfaces and its own orientation of the contact, which takes the strain. The learned potential PET-MAD chose each cell's endings and arrangement. Our DFT code then relaxed all but the semiconductor's middle in r²SCAN (PAW, 480 eV). A barrier joins r²SCAN's Fermi level to the bulk's HSE06 band edges through the electrostatic potential in that middle, with spin–orbit coupling in the valence edge. It and the interface energy are means of the cell's two interfaces. The interface energy is against the bulk semiconductor and the strained contact, whose strain energy is the learned potential's, at the chemical potentials given, which are in the middle of any range that is left free, and against the pure element for any added atoms. That with no reservoir has each cell at the potentials that favour it least, of those that the two crystals allow. A relaxation has settled once its forces are under 0.12 eV/Å and the next step promises under 0.03 eV, or once they are under 0.35 eV/Å and two steps have gained under 0.03 eV.", "check_against_measurements": {"summary": "This method failed its comparison with measurements on such contacts. Against 8 published barriers of cleanly laid or reacted contacts on bare 6H-SiC, it was 0.39 eV off (root mean square), and 0.18 eV too high on average. Seven more, on oxygen-covered 3C-SiC, were 0.71 eV too low. Over all 15, the difference between two contacts was 0.51 eV off, which is worse than the 0.41 eV of predicting none, and had the right sign in only 12 of 23 pairs that differ by 0.2 eV or more. Most compounds, and interface energies, are unchecked. The calculated gaps are 0.11 to 0.14 eV under the measured ones in Hara's thesis (Kyoto University). So these values are this method's, and aren't known to be a real contact's.", "properties": {}}, "notes": ["with one cell, the barrier is that of the arrangement found, and another search could give a different one", "every interface is clean and at 0 K; the search lets the outer 3 to 4 Å of each crystal mix, which for a reactive metal can take up most or all of the contact, as that may be only 11 Å thick", "the search is short and can miss the lowest arrangement, and the barriers have no image lowering or band bending", "the k-mesh is shifted to leave out the zone's centre, so states at a band's very edge aren't sampled; a negative barrier means that the Fermi level lies in the band, and its size is rough", "VASP supplied the band edges' small steps from the k-mesh to the true extrema, and the spin–orbit shift"], "electron_barrier_eV": 0.32, "hole_barrier_eV": 1.91, "hse06_band_gap_eV": 2.22, "interface_energy_J_per_m2": 1.41, "interface_energy_with_no_reservoir_J_per_m2": 1.82, "values_are": "means over the cells", "cells_without_a_result": 0, "barrier_standard_error_eV": 0.27, "barrier_standard_error_is": "from the 0.27 eV by which such a contact's cells usually scatter", "chemical_potentials_against_the_elements_eV": {"Si": -0.36, "C": -0.36, "Hf": -0.35, "Ga": -0.7}, "cells": [{"contact_face": "(001)", "contact_strains_percent": [3.1, 3.1], "area_angstrom2": 47.4, "formula": "C49Ga10Hf24Si46", "electron_barrier_eV": 0.32, "hole_barrier_eV": 1.91, "interface_energy_J_per_m2": 1.41, "k_mesh": [4, 4, 1], "largest_force_eV_per_angstrom": 0.077, "relaxation_settled": true, "thickest_mixed_layer_angstrom": 0.0, "contact_atoms": 34, "contact_atoms_over_3.6_angstrom_from_the_semiconductors": 22, "structure_from_the_learned_potential": {"lattice_angstrom": [[3.079, 6.157, 0.0], [-6.157, 3.079, 0.0], [-3.064, -0.023, 35.536]], "species": ["Hf", "Hf", "Hf", "Hf", "Ga", "Ga", "Hf", "Hf", "Hf", "Hf", "C", "C", "C", "C", "C", "Si", "Si", "Si", "Si", "Si", "C", "C", "C", "C", "C", "Si", "Si", "Si", "Si", "Si", "C", "C", "C", "C", "C", "Si", "Si", "Si", "Si", "Si", "C", "C", "C", "C", "C", "Si", "Si", "Si", "Si", "Si", "C", "C", "C", "C", "C", "Si", "Si", "Si", "Si", "Si", "C", "C", "C", "C", "C", "Si", "Si", "Si", "Si", "Si", "C", "C", "C", "C", "C", "Si", "Si", "Si", "Si", "Si", "C", "C", "C", "C", "C", "Si", "Si", "Si", "Si", "Si", "C", "C", "C", "C", "C", "Si", "Si", "Si", "Si", "Si", "C", "C", "C", "C", "Si", "Hf", "Hf", "Hf", "Hf", "Ga", "Ga", "Hf", "Hf", "Hf", "Hf", "Ga", "Ga", "Hf", "Hf", "Hf", "Hf", "Ga", "Ga", "Hf", "Hf", "Hf", "Hf", "Ga", "Ga"], "cartesian_positions_angstrom": [[-1.648, 6.643, -13.345], [-4.505, 5.679, -13.344], [2.024, 6.267, -13.333], [-2.024, 2.962, -13.334], [0.002, 4.615, -12.0], [-4.616, 3.079, -11.881], [-0.032, 7.247, -10.549], [0.034, 1.979, -10.542], [-3.607, 7.714, -10.496], [-2.548, 4.596, -10.498], [-4.621, 3.084, -9.47], [1.573, 6.23, -9.317], [-1.573, 3.01, -9.317], [-1.574, 6.189, -9.297], [-4.586, 6.134, -9.294], [-6.12, 3.126, -8.222], [-3.119, 3.037, -8.224], [0.002, 6.149, -8.157], [-0.004, 3.094, -8.156], [-3.078, 6.162, -8.146], [-0.001, 4.622, -7.092], [-3.067, 7.728, -7.082], [-3.091, 4.593, -7.084], [0.011, 1.552, -7.063], [-0.012, 7.69, -7.065], [-1.553, 4.611, -5.993], [1.551, 4.629, -5.993], [-1.54, 1.542, -5.992], [-1.542, 7.703, -5.981], [-4.615, 4.615, -5.981], [-4.618, 3.08, -4.892], [1.542, 3.086, -4.906], [1.536, 6.16, -4.903], [-1.537, 3.079, -4.903], [-1.543, 6.153, -4.906], [0.0, 6.157, -3.81], [-3.079, 3.079, -3.81], [-3.079, 6.157, -3.81], [0.0, 0.0, -3.81], [0.0, 3.079, -3.81], [-3.079, 1.539, -2.721], [-3.079, 4.618, -2.721], [-3.079, 7.696, -2.721], [0.0, 1.539, -2.721], [0.0, 4.618, -2.721], [1.539, 4.618, -1.633], [-1.539, 1.539, -1.633], [-1.539, 4.618, -1.633], [-1.539, 7.696, -1.633], [-4.618, 4.618, -1.633], [1.539, 6.157, -0.544], [-1.539, 3.079, -0.544], [-1.539, 6.157, -0.544], [-4.618, 3.079, -0.544], [1.539, 3.079, -0.544], [-3.079, 6.157, 0.544], [0.0, 0.0, 0.544], [0.0, 3.079, 0.544], [0.0, 6.157, 0.544], [-3.079, 3.079, 0.544], [-3.079, 7.696, 1.633], [0.0, 1.539, 1.633], [0.0, 4.618, 1.633], [-3.079, 1.539, 1.633], [-3.079, 4.618, 1.633], [-1.539, 4.618, 2.721], [-1.539, 7.696, 2.721], [-4.618, 4.618, 2.721], [1.539, 4.618, 2.721], [-1.539, 1.539, 2.721], [-1.539, 6.157, 3.81], [-4.618, 3.079, 3.81], [1.539, 3.079, 3.81], [1.539, 6.157, 3.81], [-1.539, 3.079, 3.81], [0.0, 3.077, 4.903], [-0.001, 6.153, 4.897], [-3.078, 3.078, 4.896], [-3.079, 6.156, 4.896], [0.002, 0.001, 4.897], [0.004, 7.692, 5.984], [-3.082, 7.697, 5.985], [-3.077, 4.617, 5.988], [0.008, 1.535, 5.999], [-0.006, 4.618, 5.999], [-1.538, 7.694, 7.06], [-1.538, 1.529, 7.073], [1.539, 4.623, 7.074], [-4.601, 4.623, 7.085], [-1.554, 4.605, 7.087], [-1.533, 6.157, 8.156], [-4.622, 3.072, 8.156], [1.543, 3.097, 8.166], [-1.541, 3.052, 8.169], [1.538, 6.156, 8.195], [-3.064, 6.336, 9.248], [-3.092, 2.89, 9.252], [0.005, 0.062, 9.272], [-0.006, 6.09, 9.275], [0.003, 3.072, 9.288], [-3.074, 7.792, 10.408], [-0.019, 7.597, 10.422], [-0.078, 4.558, 10.426], [0.087, 1.59, 10.431], [-3.062, 4.614, 10.806], [1.567, 3.703, 11.725], [-1.552, 2.427, 11.732], [-5.237, 3.067, 11.822], [-0.889, 6.135, 11.839], [-3.068, 4.602, 13.213], [1.554, 6.141, 13.261], [-2.95, 7.212, 14.579], [-3.181, 1.993, 14.582], [-0.45, 4.48, 14.607], [0.474, 1.635, 14.612], [1.553, 6.138, 15.815], [-3.063, 4.6, 15.82], [-5.066, 2.92, 17.087], [-1.391, 2.601, 17.085], [-1.066, 6.271, 17.09], [1.42, 3.524, 17.086], [-3.063, 4.596, 18.416], [1.556, 6.137, 18.383], [-0.45, 4.459, 19.699], [-2.926, 7.211, 19.695], [0.477, 1.653, 19.699], [-3.2, 1.986, 19.697], [1.556, 6.135, 20.95], [-3.063, 4.595, 20.976]]}, "structure_relaxed_in_r2scan": {"lattice_angstrom": [[3.079, 6.157, 0.0], [-6.157, 3.079, 0.0], [-3.069, -0.012, 35.404]], "species": ["Hf", "Hf", "Hf", "Hf", "Ga", "Ga", "Hf", "Hf", "Hf", "Hf", "C", "C", "C", "C", "C", "Si", "Si", "Si", "Si", "Si", "C", "C", "C", "C", "C", "Si", "Si", "Si", "Si", "Si", "C", "C", "C", "C", "C", "Si", "Si", "Si", "Si", "Si", "C", "C", "C", "C", "C", "Si", "Si", "Si", "Si", "Si", "C", "C", "C", "C", "C", "Si", "Si", "Si", "Si", "Si", "C", "C", "C", "C", "C", "Si", "Si", "Si", "Si", "Si", "C", "C", "C", "C", "C", "Si", "Si", "Si", "Si", "Si", "C", "C", "C", "C", "C", "Si", "Si", "Si", "Si", "Si", "C", "C", "C", "C", "C", "Si", "Si", "Si", "Si", "Si", "C", "C", "C", "C", "Si", "Hf", "Hf", "Hf", "Hf", "Ga", "Ga", "Hf", "Hf", "Hf", "Hf", "Ga", "Ga", "Hf", "Hf", "Hf", "Hf", "Ga", "Ga", "Hf", "Hf", "Hf", "Hf", "Ga", "Ga"], "cartesian_positions_angstrom": [[-1.645, 6.638, -13.303], [-4.514, 5.676, -13.303], [2.025, 6.274, -13.278], [-2.027, 2.961, -13.278], [-0.0, 4.617, -11.958], [-4.619, 3.078, -11.876], [-0.03, 7.271, -10.538], [0.029, 1.963, -10.536], [-3.638, 7.712, -10.5], [-2.519, 4.6, -10.5], [-4.618, 3.08, -9.454], [1.57, 6.231, -9.309], [-1.57, 3.004, -9.308], [-1.57, 6.17, -9.282], [-4.588, 6.145, -9.282], [-6.116, 3.116, -8.211], [-3.121, 3.041, -8.211], [-0.003, 6.139, -8.158], [0.002, 3.097, -8.157], [-3.079, 6.157, -8.14], [-0.0, 4.618, -7.087], [-3.07, 7.721, -7.076], [-3.088, 4.594, -7.076], [0.013, 1.553, -7.068], [-0.013, 7.682, -7.068], [-1.552, 4.609, -5.992], [1.552, 4.627, -5.992], [-1.539, 1.539, -5.996], [-1.541, 7.699, -5.981], [-4.616, 4.615, -5.981], [-4.618, 3.078, -4.891], [1.542, 3.084, -4.902], [1.536, 6.16, -4.901], [-1.536, 3.076, -4.901], [-1.542, 6.152, -4.902], [0.0, 6.157, -3.81], [-3.079, 3.079, -3.81], [-3.079, 6.157, -3.81], [0.0, 0.0, -3.81], [0.0, 3.079, -3.81], [-3.079, 1.539, -2.721], [-3.079, 4.618, -2.721], [-3.079, 7.696, -2.721], [0.0, 1.539, -2.721], [0.0, 4.618, -2.721], [1.539, 4.618, -1.633], [-1.539, 1.539, -1.633], [-1.539, 4.618, -1.633], [-1.539, 7.696, -1.633], [-4.618, 4.618, -1.633], [1.539, 6.157, -0.544], [-1.539, 3.079, -0.544], [-1.539, 6.157, -0.544], [-4.618, 3.079, -0.544], [1.539, 3.079, -0.544], [-3.079, 6.157, 0.544], [0.0, 0.0, 0.544], [0.0, 3.079, 0.544], [0.0, 6.157, 0.544], [-3.079, 3.079, 0.544], [-3.079, 7.696, 1.633], [0.0, 1.539, 1.633], [0.0, 4.618, 1.633], [-3.079, 1.539, 1.633], [-3.079, 4.618, 1.633], [-1.539, 4.618, 2.721], [-1.539, 7.696, 2.721], [-4.618, 4.618, 2.721], [1.539, 4.618, 2.721], [-1.539, 1.539, 2.721], [-1.539, 6.157, 3.81], [-4.618, 3.079, 3.81], [1.539, 3.079, 3.81], [1.539, 6.157, 3.81], [-1.539, 3.079, 3.81], [-0.0, 3.078, 4.906], [-0.002, 6.154, 4.898], [-3.078, 3.079, 4.898], [-3.079, 6.156, 4.899], [0.002, 0.002, 4.898], [0.002, 7.692, 5.985], [-3.081, 7.7, 5.986], [-3.079, 4.617, 5.988], [0.005, 1.534, 5.998], [-0.006, 4.621, 5.998], [-1.539, 7.696, 7.066], [-1.539, 1.532, 7.077], [1.538, 4.623, 7.077], [-4.604, 4.626, 7.087], [-1.554, 4.607, 7.088], [-1.528, 6.158, 8.161], [-4.629, 3.077, 8.16], [1.541, 3.102, 8.161], [-1.542, 3.052, 8.162], [1.538, 6.156, 8.201], [-3.066, 6.33, 9.246], [-3.092, 2.902, 9.248], [0.001, 0.062, 9.284], [-0.003, 6.094, 9.286], [0.001, 3.076, 9.282], [-3.056, 7.782, 10.414], [-0.033, 7.609, 10.422], [-0.075, 4.556, 10.418], [0.078, 1.596, 10.419], [-3.07, 4.616, 10.822], [1.559, 3.732, 11.72], [-1.55, 2.409, 11.722], [-5.22, 3.058, 11.821], [-0.915, 6.157, 11.832], [-3.073, 4.61, 13.198], [1.548, 6.148, 13.221], [-2.949, 7.218, 14.57], [-3.192, 1.999, 14.574], [-0.451, 4.494, 14.596], [0.466, 1.641, 14.597], [1.547, 6.146, 15.769], [-3.071, 4.608, 15.786], [-5.077, 2.943, 17.075], [-1.4, 2.605, 17.048], [-1.064, 6.271, 17.076], [1.414, 3.53, 17.048], [-3.071, 4.606, 18.381], [1.547, 6.146, 18.341], [-0.448, 4.476, 19.636], [-2.945, 7.225, 19.611], [0.464, 1.658, 19.637], [-3.195, 1.987, 19.612], [1.548, 6.145, 20.892], [-3.07, 4.606, 20.902]]}}], "notes_on_the_results": {"notes": ["the search could add or remove atoms at the chemical potentials given, as if from a reservoir, and the interface energy includes what that gained; had the two crystals been their only source, with pure elements left over, the same cells would give 1.82 J/m², or less if those elements reacted in turn"]}, "run_times": ["structure search with the learned potential PET-MAD (129 atoms): 474 s on 16 vCPUs (Intel Xeon).", "r²SCAN relaxation in our DFT code (129 atoms): 96 s on 16 vCPUs (AMD EPYC).", "r²SCAN single point in our DFT code (129 atoms): 475 s on 16 vCPUs (AMD EPYC)."]}